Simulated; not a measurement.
{"material": "amorphous Er₀.₇Al₀.₃O₀.₉₁N₀.₃₉ on monolayer WSe₂", "family": "amorphous insulators on monolayer channels", "design": {"channel": "WSe2", "host": "Er", "guest": "Al", "share": 0.3, "nitrogen": 0.3}, "what": "one periodic stack of amorphous Er₀.₇Al₀.₃O₀.₉₁N₀.₃₉ and monolayer WSe₂, with two interfaces", "formula": "Al17Er40W12H8N23O55Se24", "method": "A stack is periodic, with one perfect trigonal prismatic sheet of 12 formula units between the two faces of a film of the insulator. The film was melted and quenched alone by the learned potential PET-MAD, with every mass set to 25 u, and four hydrogens on each face, which extra anions balance (two H₂O in an oxide). Restraints kept it within 21 Å, the anions apart, and each hydrogen on an anion near its face. That potential, with D3's dispersion, laid the sheet on the film and set the stack's height. Then r²SCAN+rVV10 relaxed its atoms for up to about eight steps at Γ, and r²SCAN at one other k-point lined up the sheet and the film's middle by the potentials at their atoms. The insulator's edges are medians over 6 cells of the glass alone, which PET-MAD quenched and r²SCAN relaxed. They are from PBE0 with 1/ε∞ of exact exchange, in one snapshot of PET-MAD's zero-point and 300 K vibrations. The sheet is cut from the 2H crystal, as r²SCAN+rVV10 relaxes that. Its edges are the free sheet's in HSE06, each moved as spin–orbit coupling moves r²SCAN's. The code is our DFT code, but for the crystal, the spin–orbit shifts and the glass's ε∞, which are VASP's.", "check_against_measurements": {"summary": "This method failed its check, against 20 barriers for holes by photoemission on MoS₂ and WS₂ of one or more layers. A change of insulator was 1.31 eV off (root mean square), where 0.5 was allowed and predicting no change gives 1.28. The values were 1.0 eV off, and the worst, one each of TiO₂ and ZnO, 2.5 eV. Three changes of channel on silica were 0.95 eV off, against 0.57. Six conduction edges by internal photoemission were from 0.4 eV too low to 1.4 eV too high. These figures are from before hydrogen was tethered to the anions in the melt. The channel's gap, which the barrier for electrons subtracts, is unchecked, as are the density, the permittivity and the bonds.", "properties": {}}, "known_limit": "Where our DFT code holds a lanthanide's 4f shell in the core, it uses pslibrary's PAW files with an added f projector. That projector was set by agreement with VASP, so a repeat in VASP isn't wholly independent.", "caveats": ["The barriers rest on the dipoles of the film's faces, which the potential and the assumed amount of hydrogen set, and the standard errors leave that out. The potential feels no long-range field, and nothing keeps a film unpolarised. So a stack's barriers are for the film's middle, between faces whose own can differ by 2 eV. An insulator that is grown on a sheet may meet it quite differently, and its screening of the sheet's gap isn't included.", "A stack has a gap if r²SCAN gives it over 0.3 eV at its one k-point. The others are averaged in, and the mean is unsound if they are the majority.", "The learned potential treated Er as Y. DFT has Er with its 4f shell in the core, so the edges leave out any 4f levels.", "By our own rule, a cell is partly crystallised if its cations' strongest Bragg peak is over half a perfect crystal's. Glassy ones have 0.15 to 0.4 of it, and some lie between.", "The hybrid's gaps of these glasses can miss those of real films by about 2 eV either way. Silica's is 9.9 eV against a measured 8.9 (Afanas'ev and Stesmans, 2000).", "The quick quench leaves defects in some films, such as molecules of water, or silicon with under four anions."], "this_stack": {"electron_barrier_ev": 2.508, "hole_barrier_ev": -0.228, "r2scan_gap_at_one_k_point_ev": 0.544}, "mean_of_all_stacks": {"electron_barrier_ev": 2.279, "hole_barrier_ev": 0.004, "percent_with_a_gap": 87.5}, "partly_crystallised": false, "strongest_bragg_peak_of_the_cations": 0.334, "closest_pair_across_without_hydrogen": {"atoms": "Se–O", "angstrom": 2.97}, "hydrogens_on_no_anion": 0, "oxygens_with_two_or_more_hydrogens": 0, "quench_ps": 13.8, "structure_from_learned_potential": {"lattice_angstrom": [[11.424, 0.0, 0.0], [-5.712, 9.894, 0.0], [0.0, 0.0, 26.313]], "sites_fractional": [["W", 0.1581, 0.6654, 0.0522], ["Se", 0.8249, 0.3315, 0.9885], ["Se", 0.8256, 0.3317, 0.1156], ["W", 0.3281, 0.0003, 0.0521], ["Se", 0.9918, 0.6643, 0.9884], ["Se", 0.9907, 0.6649, 0.1149], ["W", 0.1592, 0.1691, 0.051], ["Se", 0.8238, 0.8305, 0.9888], ["Se", 0.8273, 0.833, 0.115], ["W", 0.3243, 0.4977, 0.0535], ["Se", 0.991, 0.1656, 0.988], ["Se", 0.9919, 0.1658, 0.1145], ["W", 0.4921, 0.8338, 0.053], ["Se", 0.1602, 0.4996, 0.9891], ["Se", 0.1571, 0.4987, 0.1158], ["W", 0.4916, 0.3313, 0.053], ["Se", 0.1596, 0.9996, 0.9888], ["Se", 0.1591, 0.0016, 0.1122], ["W", 0.6598, 0.6651, 0.0535], ["Se", 0.3278, 0.3351, 0.9888], ["Se", 0.3243, 0.331, 0.1163], ["W", 0.825, 0.9989, 0.0517], ["Se", 0.492, 0.6655, 0.9921], ["Se", 0.492, 0.666, 0.1164], ["W", 0.6587, 0.1659, 0.0523], ["Se", 0.3256, 0.8327, 0.9891], ["Se", 0.3244, 0.8319, 0.1152], ["W", 0.8261, 0.4978, 0.0524], ["Se", 0.4928, 0.1665, 0.989], ["Se", 0.4928, 0.1656, 0.1161], ["W", 0.9908, 0.8306, 0.0513], ["Se", 0.6595, 0.4977, 0.9908], ["Se", 0.6591, 0.4976, 0.1162], ["W", 0.9917, 0.3324, 0.0517], ["Se", 0.6577, 0.9984, 0.9891], ["Se", 0.6595, 0.9998, 0.1157], ["O", 0.0225, 0.5481, 0.3854], ["Al", 0.2782, 0.9113, 0.2448], ["Er", 0.3549, 0.5366, 0.8617], ["Er", 0.8068, 0.8469, 0.3063], ["Er", 0.492, 0.4458, 0.6337], ["O", 0.7835, 0.7539, 0.387], ["Er", 0.445, 0.7258, 0.4266], ["Er", 0.5226, 0.1748, 0.2798], ["O", 0.5054, 0.8588, 0.7571], ["O", 0.1492, 0.8108, 0.6337], ["N", 0.2153, 0.8154, 0.512], ["Er", 0.6634, 0.5483, 0.8232], ["O", 0.9206, 0.3502, 0.7844], ["O", 0.0337, 0.1536, 0.4492], ["N", 0.7271, 0.873, 0.6189], ["O", 0.653, 0.9156, 0.4335], ["O", 0.0186, 0.3405, 0.3271], ["O", 0.8246, 0.5493, 0.7538], ["O", 0.8874, 0.7195, 0.5765], ["O", 0.183, 0.8152, 0.8158], ["Er", 0.1647, 0.3916, 0.6428], ["Er", 0.0117, 0.6997, 0.2621], ["Er", 0.0382, 0.8481, 0.5227], ["Al", 0.6581, 0.0138, 0.7659], ["O", 0.8761, 0.9211, 0.5058], ["Al", 0.2677, 0.8135, 0.6834], ["Er", 0.4035, 0.3448, 0.7493], ["O", 0.6926, 0.4983, 0.4335], ["O", 0.2454, 0.4906, 0.3983], ["O", 0.6025, 0.0555, 0.8256], ["Er", 0.292, 0.313, 0.2757], ["O", 0.968, 0.205, 0.6086], ["Er", 0.8169, 0.2689, 0.5958], ["Al", 0.3555, 0.8582, 0.3462], ["N", 0.1826, 0.6453, 0.7118], ["N", 0.0083, 0.8852, 0.293], ["O", 0.572, 0.657, 0.4656], ["O", 0.4183, 0.8391, 0.6502], ["O", 0.6229, 0.6852, 0.2744], ["N", 0.9795, 0.8782, 0.7183], ["N", 0.2588, 0.2366, 0.3585], ["Er", 0.9814, 0.5928, 0.6276], ["N", 0.4664, 0.7851, 0.3419], ["O", 0.45, 0.9805, 0.2268], ["Er", 0.032, 0.2035, 0.7898], ["O", 0.1379, 0.8434, 0.2041], ["O", 0.9912, 0.9951, 0.8194], ["N", 0.3593, 0.4679, 0.6884], ["N", 0.4434, 0.0424, 0.3487], ["N", 0.7698, 0.239, 0.4078], ["Er", 0.9139, 0.0384, 0.6681], ["Er", 0.1809, 0.5641, 0.3247], ["O", 0.8629, 0.4621, 0.5658], ["O", 0.3079, 0.6137, 0.5], ["O", 0.4569, 0.5288, 0.7947], ["Er", 0.4926, 0.1231, 0.6742], ["O", 0.7951, 0.4711, 0.8617], ["Er", 0.3803, 0.6418, 0.7336], ["Er", 0.57, 0.2642, 0.4201], ["Al", 0.8337, 0.6982, 0.7238], ["N", 0.8322, 0.963, 0.2271], ["Al", 0.7302, 0.4479, 0.6948], ["O", 0.7992, 0.1459, 0.5219], ["O", 0.438, 0.7555, 0.8864], ["O", 0.6271, 0.3319, 0.3394], ["O", 0.4909, 0.3462, 0.2544], ["O", 0.9443, 0.6555, 0.4752], ["Al", 0.6346, 0.6064, 0.4143], ["N", 0.3959, 0.0873, 0.4615], ["N", 0.1122, 0.9192, 0.4208], ["O", 0.8444, 0.5865, 0.3165], ["O", 0.7307, 0.1845, 0.2912], ["Er", 0.4925, 0.0752, 0.535], ["Er", 0.986, 0.1374, 0.533], ["O", 0.2053, 0.187, 0.7668], ["O", 0.3928, 0.1332, 0.5963], ["O", 0.9846, 0.3804, 0.4787], ["O", 0.1176, 0.0582, 0.6345], ["N", 0.8189, 0.0243, 0.7513], ["O", 0.1374, 0.5418, 0.6007], ["O", 0.3245, 0.5209, 0.2848], ["N", 0.2914, 0.3364, 0.5833], ["Er", 0.7556, 0.5274, 0.5196], ["O", 0.6861, 0.1682, 0.7342], ["Al", 0.4798, 0.6488, 0.3124], ["N", 0.5154, 0.8854, 0.5501], ["Er", 0.9475, 0.6987, 0.3943], ["Er", 0.8609, 0.9546, 0.4256], ["O", 0.1548, 0.3361, 0.8604], ["O", 0.27, 0.6216, 0.8092], ["N", 0.5067, 0.5453, 0.3637], ["N", 0.5467, 0.3308, 0.6903], ["Er", 0.7004, 0.2745, 0.8133], ["Er", 0.6269, 0.5019, 0.3032], ["O", 0.0076, 0.2583, 0.7067], ["N", 0.7509, 0.6089, 0.6655], ["Er", 0.3006, 0.7375, 0.5687], ["Er", 0.8392, 0.3844, 0.338], ["Er", 0.2326, 0.1468, 0.4531], ["Er", 0.0714, 0.9983, 0.2203], ["Al", 0.2508, 0.1585, 0.5882], ["Er", 0.6605, 0.822, 0.5278], ["N", 0.2149, 0.7865, 0.2994], ["Al", 0.746, 0.7107, 0.6117], ["Al", 0.1292, 0.9343, 0.6707], ["O", 0.6657, 0.2839, 0.5014], ["Er", 0.9143, 0.1707, 0.2778], ["N", 0.2838, 0.976, 0.71], ["O", 0.2859, 0.7892, 0.4111], ["Al", 0.8036, 0.2634, 0.4769], ["O", 0.5583, 0.5686, 0.8896], ["Al", 0.8701, 0.2901, 0.7201], ["O", 0.005, 0.4995, 0.259], ["Er", 0.0709, 0.597, 0.7815], ["O", 0.2849, 0.071, 0.259], ["O", 0.8439, 0.0331, 0.3451], ["N", 0.8505, 0.393, 0.6714], ["Er", 0.0319, 0.3129, 0.4076], ["Er", 0.2042, 0.0162, 0.341], ["Er", 0.3995, 0.4887, 0.5193], ["Er", 0.649, 0.0381, 0.3658], ["O", 0.5549, 0.337, 0.8032], ["Al", 0.266, 0.9091, 0.4505], ["Er", 0.3906, 0.8546, 0.8247], ["Al", 0.5821, 0.9172, 0.6165], ["Al", 0.3461, 0.4059, 0.3896], ["O", 0.3817, 0.3659, 0.4521], ["Al", 0.8661, 0.9067, 0.7746], ["O", 0.7538, 0.7336, 0.7764], ["O", 0.0983, 0.1948, 0.2399], ["Er", 0.1134, 0.5997, 0.469], ["Er", 0.156, 0.9752, 0.7809], ["O", 0.628, 0.0939, 0.6207], ["N", 0.6029, 0.595, 0.5657], ["O", 0.1541, 0.0778, 0.5318], ["H", 0.0308, 0.4689, 0.2292], ["H", 0.8426, 0.0201, 0.1956], ["H", 0.7453, 0.8755, 0.2179], ["H", 0.4915, 0.9252, 0.2269], ["H", 0.5176, 0.8022, 0.907], ["H", 0.1216, 0.2857, 0.8916], ["H", 0.5883, 0.5718, 0.9239], ["H", 0.8246, 0.4821, 0.8965]]}, "structure_after_r2scan": {"lattice_angstrom": [[11.424, 0.0, 0.0], [-5.712, 9.894, 0.0], [0.0, 0.0, 26.313]], "sites_fractional": [["W", 0.1082, 0.6371, 0.0546], ["Se", 0.7732, 0.3026, 0.9908], ["Se", 0.7739, 0.302, 0.1183], ["W", 0.2748, 0.9689, 0.0544], ["Se", 0.9406, 0.6351, 0.9909], ["Se", 0.9411, 0.6368, 0.1181], ["W", 0.1076, 0.138, 0.053], ["Se", 0.7734, 0.8016, 0.9902], ["Se", 0.7728, 0.8012, 0.117], ["W", 0.2735, 0.4686, 0.0546], ["Se", 0.9401, 0.137, 0.9898], ["Se", 0.941, 0.1368, 0.1165], ["W", 0.4403, 0.802, 0.0539], ["Se", 0.1075, 0.4701, 0.9909], ["Se", 0.1069, 0.4693, 0.118], ["W", 0.4403, 0.3017, 0.0545], ["Se", 0.1077, 0.9691, 0.9905], ["Se", 0.1065, 0.9715, 0.1159], ["W", 0.6067, 0.6343, 0.0541], ["Se", 0.2757, 0.3041, 0.9903], ["Se", 0.2736, 0.3019, 0.1179], ["W", 0.7741, 0.9689, 0.0535], ["Se", 0.4391, 0.6341, 0.9911], ["Se", 0.4407, 0.6356, 0.1179], ["W", 0.6072, 0.136, 0.0545], ["Se", 0.2741, 0.8027, 0.9904], ["Se", 0.2756, 0.8028, 0.1178], ["W", 0.7745, 0.4688, 0.0548], ["Se", 0.4407, 0.1355, 0.9908], ["Se", 0.4405, 0.1358, 0.1183], ["W", 0.9396, 0.8017, 0.0538], ["Se", 0.6081, 0.4666, 0.9915], ["Se", 0.6069, 0.4686, 0.1183], ["W", 0.94, 0.3031, 0.054], ["Se", 0.6069, 0.9696, 0.9906], ["Se", 0.608, 0.9685, 0.1174], ["O", 0.0286, 0.561, 0.3832], ["Al", 0.2896, 0.9145, 0.2489], ["Er", 0.3795, 0.553, 0.8548], ["Er", 0.8159, 0.8453, 0.3118], ["Er", 0.5037, 0.4528, 0.6301], ["O", 0.7884, 0.7567, 0.3909], ["Er", 0.4686, 0.7801, 0.4442], ["Er", 0.5326, 0.1799, 0.2838], ["O", 0.528, 0.8673, 0.7516], ["O", 0.159, 0.8131, 0.6325], ["N", 0.2204, 0.8181, 0.5121], ["Er", 0.6745, 0.5505, 0.8192], ["O", 0.9424, 0.3698, 0.7812], ["O", 0.0409, 0.16, 0.453], ["N", 0.7471, 0.8891, 0.6136], ["O", 0.6828, 0.941, 0.4369], ["O", 0.0229, 0.3428, 0.3287], ["O", 0.8225, 0.5461, 0.7526], ["O", 0.8994, 0.7198, 0.5748], ["O", 0.2055, 0.8259, 0.8095], ["Er", 0.1805, 0.4004, 0.6401], ["Er", 0.0275, 0.7072, 0.2698], ["Er", 0.0449, 0.8506, 0.5204], ["Al", 0.6799, 0.0253, 0.7606], ["O", 0.8865, 0.9194, 0.5046], ["Al", 0.286, 0.823, 0.6794], ["Er", 0.42, 0.3536, 0.744], ["O", 0.6836, 0.4966, 0.4384], ["O", 0.2369, 0.4832, 0.3988], ["O", 0.6157, 0.0678, 0.8184], ["Er", 0.3005, 0.3221, 0.283], ["O", 0.9816, 0.2119, 0.6085], ["Er", 0.8338, 0.2769, 0.5949], ["Al", 0.3706, 0.8616, 0.3495], ["N", 0.2126, 0.6574, 0.7093], ["N", 0.0231, 0.8902, 0.3032], ["O", 0.5671, 0.6664, 0.4643], ["O", 0.4339, 0.8554, 0.6423], ["O", 0.6312, 0.6921, 0.2801], ["N", 0.9965, 0.8826, 0.7179], ["N", 0.2649, 0.237, 0.3629], ["Er", 0.9935, 0.5981, 0.6217], ["N", 0.4875, 0.7955, 0.3532], ["O", 0.4598, 0.9893, 0.2276], ["Er", 0.0551, 0.2136, 0.7844], ["O", 0.1429, 0.8481, 0.2096], ["O", 0.0179, 0.0123, 0.8162], ["N", 0.3753, 0.4771, 0.6847], ["N", 0.4568, 0.0474, 0.3506], ["N", 0.7799, 0.2477, 0.4079], ["Er", 0.9309, 0.0488, 0.6665], ["Er", 0.1857, 0.5633, 0.3291], ["O", 0.8733, 0.4632, 0.5624], ["O", 0.3124, 0.6221, 0.5002], ["O", 0.4766, 0.5378, 0.7901], ["Er", 0.502, 0.1295, 0.6676], ["O", 0.7799, 0.4562, 0.8624], ["Er", 0.4009, 0.65, 0.7303], ["Er", 0.5813, 0.2703, 0.4203], ["Al", 0.8466, 0.7032, 0.7237], ["N", 0.8504, 0.9594, 0.2319], ["Al", 0.7413, 0.4553, 0.6909], ["O", 0.8204, 0.1639, 0.5224], ["O", 0.458, 0.771, 0.8803], ["O", 0.6382, 0.3385, 0.3403], ["O", 0.4915, 0.3461, 0.2583], ["O", 0.9505, 0.6602, 0.4733], ["Al", 0.633, 0.609, 0.4159], ["N", 0.4037, 0.0958, 0.462], ["N", 0.1175, 0.9275, 0.4242], ["O", 0.8495, 0.5964, 0.3183], ["O", 0.7406, 0.1874, 0.2931], ["Er", 0.5069, 0.0879, 0.5334], ["Er", 0.9866, 0.1277, 0.5352], ["O", 0.2236, 0.1953, 0.7604], ["O", 0.4021, 0.1372, 0.5936], ["O", 0.9931, 0.3967, 0.4754], ["O", 0.1282, 0.0645, 0.6341], ["N", 0.8414, 0.0333, 0.7485], ["O", 0.1515, 0.5505, 0.5995], ["O", 0.3333, 0.5286, 0.2903], ["N", 0.3047, 0.3445, 0.582], ["Er", 0.7664, 0.532, 0.5182], ["O", 0.7115, 0.1802, 0.7284], ["Al", 0.4891, 0.6547, 0.3205], ["N", 0.5275, 0.8862, 0.5406], ["Er", 0.9578, 0.7113, 0.3945], ["Er", 0.8792, 0.963, 0.4262], ["O", 0.1871, 0.3515, 0.853], ["O", 0.293, 0.6348, 0.805], ["N", 0.51, 0.5339, 0.364], ["N", 0.5575, 0.3356, 0.6845], ["Er", 0.7147, 0.2863, 0.8047], ["Er", 0.6327, 0.5049, 0.3042], ["O", 0.0277, 0.2705, 0.7045], ["N", 0.7606, 0.619, 0.665], ["Er", 0.3096, 0.7447, 0.5666], ["Er", 0.8488, 0.3921, 0.3384], ["Er", 0.2404, 0.1558, 0.456], ["Er", 0.0875, 0.0036, 0.2323], ["Al", 0.2603, 0.1648, 0.587], ["Er", 0.678, 0.8198, 0.5279], ["N", 0.2322, 0.7871, 0.3015], ["Al", 0.7608, 0.7174, 0.6101], ["Al", 0.1419, 0.9387, 0.6687], ["O", 0.6722, 0.2878, 0.5005], ["Er", 0.9221, 0.1706, 0.2825], ["N", 0.301, 0.9845, 0.7063], ["O", 0.2908, 0.7984, 0.4128], ["Al", 0.8153, 0.2753, 0.4774], ["O", 0.5751, 0.5829, 0.886], ["Al", 0.8945, 0.3093, 0.7171], ["O", 0.0057, 0.5048, 0.2644], ["Er", 0.1028, 0.6119, 0.7771], ["O", 0.2947, 0.0723, 0.2649], ["O", 0.8537, 0.0351, 0.3465], ["N", 0.8693, 0.4083, 0.6682], ["Er", 0.0329, 0.3124, 0.4095], ["Er", 0.2237, 0.0259, 0.3473], ["Er", 0.407, 0.5012, 0.5189], ["Er", 0.6639, 0.0449, 0.3673], ["O", 0.5647, 0.3426, 0.798], ["Al", 0.2708, 0.9179, 0.4525], ["Er", 0.4133, 0.8678, 0.8168], ["Al", 0.5965, 0.9292, 0.6082], ["Al", 0.3472, 0.4104, 0.3933], ["O", 0.3756, 0.3721, 0.4561], ["Al", 0.889, 0.9166, 0.7731], ["O", 0.7767, 0.7436, 0.7783], ["O", 0.1098, 0.1998, 0.2457], ["Er", 0.1242, 0.6089, 0.4654], ["Er", 0.1761, 0.9861, 0.7763], ["O", 0.6372, 0.1044, 0.6123], ["N", 0.6177, 0.605, 0.5633], ["O", 0.159, 0.079, 0.5324], ["H", 0.0316, 0.4639, 0.2381], ["H", 0.8645, 0.0161, 0.2001], ["H", 0.7592, 0.8749, 0.2244], ["H", 0.507, 0.9394, 0.2297], ["H", 0.5442, 0.8199, 0.897], ["H", 0.1771, 0.2861, 0.8784], ["H", 0.6175, 0.6181, 0.9182], ["H", 0.8531, 0.4929, 0.8863]]}, "definitions": "The barrier for holes is the channel's valence edge less the insulator's, and that for electrons is the insulator's conduction edge less the channel's. By our own rule, the glass's valence edge passes over one filled level for every 20 anions, which in oxides usually puts it 0.2 to 0.7 eV under the highest, and with nitrogen can put it further. Its conduction edge passes over up to as many empty levels that are spread over fewer than ten atoms.", "run_times": ["r²SCAN and HSE06 on the channel in our DFT code, 2 runs (3 to 12 atoms): 24 to 45 s each on 16 vCPUs (AMD EPYC, Intel Xeon).", "melt, quench and vibrations of the glass with PET-MAD, 6 runs (106 atoms): 1,478 to 2,058 s each on 4 vCPUs (AMD EPYC).", "r²SCAN relaxation of the glass in our DFT code, 6 runs (106 atoms): 102 to 420 s each on 16 vCPUs (AMD EPYC).", "levels of the glass in our DFT code, once with HSE06 and twice with dielectric-dependent PBE0, 6 runs (106 atoms): 199 to 638 s each on 16 vCPUs (AMD EPYC, Intel Xeon).", "melt and quench of the film with PET-MAD, 16 runs (143 atoms): 1,095 to 1,635 s each on 4 vCPUs (AMD EPYC, Intel Xeon).", "relaxation of the sheet on the film with PET-MAD and D3, 16 runs (179 atoms): 256 to 771 s each on 4 vCPUs (AMD EPYC, Intel Xeon).", "r²SCAN+rVV10 relaxation of the stack in our DFT code, 16 runs (179 atoms): 114 to 290 s each on 16 vCPUs (AMD EPYC, Intel Xeon)."]}